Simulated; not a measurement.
{"fragment": "Ru(dmpd)2", "formula": "RuC14H22", "abbreviations": {"dmpd": "2,4-dimethylpentadienyl, C7H11"}, "face": "Ru(0001)", "about": "Part of a network of reactions for the thermal atomic layer deposition of Ru on itself. The slab was cut from the crystal at rev-vdW-DF2's lattice (a = 2.711, c = 4.276 Å), and is 6.4 Å thick, with its lowest 50% of atoms held. In rev-vdW-DF2's tests of this slab with Cl, CO and an adatom, a finer k-mesh than the energies' moved an energy of adsorption by up to 0.01 eV (0.5%), a wider cell (where the site was the same) by 0.01 eV (0.6%), and more held layers by 0.07 eV (3.3%), where the percentages are of those energies' mean size.", "method": "Plane-wave PAW DFT. rev-vdW-DF2 made the structures and vibrations, from starts that learned potentials proposed, and r²SCAN+rVV10, optB88-vdW and RPBE are single points on those structures. optB88-vdW is close kin to rev-vdW-DF2, so their agreement shows little, and RPBE has no dispersion, so it binds large fragments too weakly. A star marks what is adsorbed. Each fragment is alone in its cell on a clean face, where a film that grows is crowded and rough. Energies are electronic, with no zero-point energy unless they say so. The slab is Ru100, with its lowest 50 atoms held, in a cell of 1.59 nm² by 27.5 Å, with a dipole correction. Its k-mesh is 2×2 shifted for structures and 3×3 shifted for energies, which are extrapolated from a Gaussian smearing of 0.2 eV. Each energy had a search for lower electronic states. rev-vdW-DF2's also tested for a magnet, and the other methods have spin only where it found one. Free molecules and solids were relaxed in rev-vdW-DF2 too, in cells and meshes of their own, and each method has one cutoff for them and the slab. Atoms count as bonded within 1.22 times the sum of their covalent radii plus 0.1 Å, and hollows of different stacking aren't told apart. Wavenumbers are with the slab held still, so by the reduced mass the stretch of a bond to one of its atoms is too low, by up to about half where that atom is much the lighter.", "search": "The learned potential PET-MAD relaxed 64 starts, which were made by bringing the free molecule down onto the face, so a form that lies behind a barrier isn't among them. It then tried 32 changes to the lowest. Another learned potential relaxed 96 more starts. DFT relaxed 5 of the proposed structures. Its state came from none of those searches' starts, but from a second search or a saddle's descent. Its metal stayed off the slab. ", "known_errors": ["Against 9 binding energies of H, O and small molecules on Ru, Rh and Ir, derived from measurements, the mean absolute error was 0.33 eV (29% of the mean size) in rev-vdW-DF2, 0.49 (43%) in r²SCAN+rVV10, 0.33 (29%) in optB88-vdW and 0.29 (25%) in RPBE. In rev-vdW-DF2, all of them were too strong. RPBE's error is mostly that of NH₃ and two alkanes, which it binds too weakly or not at all. In rev-vdW-DF2, 7 differences between them of over 0.2 eV (0.61 on average) were 25% off, and 100% had the right sign. So rev-vdW-DF2 missed our pass mark (0.2 eV and 25%, with differences under 50% off and 85% right in sign). Trends between faces are barely tested. No measured case had a halogen, a precursor or a large ligand, or was on Mo or a compound.", "In all 26 whole reactions that were checked against tabulated enthalpies (of metal halides, carbonyls and RuO₄), all four methods put the way from the gaseous precursor to the film too far uphill, by a mean 1.6 to 1.9 eV a molecule (47% to 57% of the mean size). Their spread doesn't show this error, and how it's shared among the steps is unknown.", "A random 75 early fragments were searched again, about three times as hard and from another seed. In rev-vdW-DF2 that found a state over 0.1 eV lower (3% of a mean formation energy) in 6 of them, by at most 0.8 eV. The larger ones among them had had about 50 to 65 starts on PET-MAD, where later ones have 112."], "adsorption_energy_eV": {"reaction": "Ru(dmpd)2(g) → Ru(dmpd)2*", "rev-vdW-DF2": -1.45, "r²SCAN+rVV10": -1.95, "optB88-vdW": -1.42, "RPBE": 0.96, "range": "2.91 eV, 201% of their mean size (0.53 eV without RPBE)", "signs": "differ, but only by RPBE's"}, "formation_energy_eV": {"reaction": "Ru(solid) + 14 CH4(g) → Ru(dmpd)2* + 17 H2(g)", "rev-vdW-DF2": 12.58, "r²SCAN+rVV10": 13.67, "optB88-vdW": 12.53, "RPBE": 17.19, "range": "4.66 eV, 33% of their mean size (1.14 eV without RPBE)", "signs": "agree"}, "desorption": {"about": "Whole, by detailed balance with an ideal gas, assuming that every collision sticks with no barrier, on 15 sites a nm². It may react sooner. The adsorbate's atoms vibrate harmonically on a rigid slab, with imaginary modes and those under 50 cm⁻¹ raised to that, which understates the entropy of what is loosely bound.", "°C": [200, 300, 400], "rev-vdW-DF2_zero_point_change_on_adsorbing_eV": -0.15, "free_energy_of_adsorption_at_10_Pa_eV": {"rev-vdW-DF2": [-0.21, 0.07, 0.34], "r²SCAN+rVV10": [-0.71, -0.43, -0.16], "optB88-vdW": [-0.18, 0.1, 0.38]}, "log10_rate_constant_per_s": {"rev-vdW-DF2": [1.4, 4.2, 6.2], "r²SCAN+rVV10": [-3.9, -0.2, 2.4], "optB88-vdW": [1.8, 4.5, 6.4], "range": [5.7, 4.7, 4.0]}, "unbound_at_this_structure_or_too_weakly_bound_for_a_rate_in": ["RPBE"]}, "in_rev-vdW-DF2": {"bonded": "C to 1 Ru (×2); C to 3 Ru", "bonds_to_the_slab_Å": {"C20–Ru(s)": [2.24], "C30–Ru(s)": [2.26], "C31–Ru(s)": [2.17, 2.37, 2.42]}, "own_bonds_Å": {"Ru1–C2": 2.16, "Ru1–C5": 2.17, "C2–C5": 1.43, "C5–C6": 1.51, "Ru1–C10": 2.2, "C5–C10": 1.44, "Ru1–C12": 2.16, "C10–C12": 1.43, "Ru1–C13": 2.11, "C12–C13": 1.44, "C12–C16": 1.51, "Ru1–C20": 2.35, "Ru1–C23": 2.23, "C20–C23": 1.45, "C23–C24": 1.5, "Ru1–C28": 2.22, "C23–C28": 1.41, "C28–C30": 1.47, "C30–C31": 1.5, "C31–H32": 1.16, "C30–C34": 1.52}, "bader_charge_e": -0.14, "bader_charges_e": {"Ru1": 0.68, "C2": -0.11, "C5": -0.07, "C6": 0.03, "C10": -0.1, "C12": -0.06, "C13": -0.1, "C16": 0.02, "C20": -0.25, "C23": -0.06, "C24": 0.03, "C28": -0.11, "C30": -0.12, "C31": -0.32, "C34": 0.01}, "work_function_eV": {"clean": 5.29, "with_it": 3.98}, "d_band_centre_of_the_bonded_atoms_when_clean_eV": -1.46, "largest_move_of_a_slab_atom_Å": 0.11, "wavenumbers_cm-1": "32 43 44 60 70 100 108 117 144 153 167 175 187 195 220 225 234 242 271 292 324 336 346 375 391 399 406 417 425 435 461 463 475 525 541 573 585 592 726 767 781 815 844 850 853 862 868 903 918 948 962 971 979 982 991 993 998 1009 1012 1020 1044 1056 1086 1116 1179 1226 1237 1264 1268 1331 1340 1344 1353 1356 1359 1366 1379 1398 1416 1419 1424 1425 1427 1434 1440 1446 1466 1472 1480 2330 2552 2626 2825 2872 2927 2931 2932 2981 2984 2985 2995 3000 3003 3012 3015 3024 3030 3044 3046 3078 3101", "poses_and_their_eV_above_it_on_the_structures_mesh": [["C to 1 Ru (×2); C to 3 Ru", 0.0], ["C to 3 Ru; H to 1 Ru; C to 1 Ru", 0.33], ["C to 1 Ru (×3)", 0.41], ["C to 3 Ru; C to 1 Ru (×2)", 0.48]], "structure_Å": "Ru1 0.00 0.00 3.90; C2 1.23 -0.18 5.66; H3 0.67 0.14 6.54; H4 2.26 0.20 5.64; C5 1.06 -1.48 5.08; C6 2.26 -2.27 4.60; H7 3.10 -1.60 4.36; H8 2.60 -2.94 5.40; H9 2.03 -2.89 3.72; C10 -0.23 -2.01 4.77; H11 -0.25 -2.95 4.21; C12 -1.47 -1.30 4.81; C13 -1.52 0.04 5.36; H14 -1.15 0.25 6.36; H15 -2.43 0.60 5.11; C16 -2.66 -1.90 4.11; H17 -2.37 -2.58 3.29; H18 -3.26 -2.48 4.84; H19 -3.32 -1.12 3.70; C20 -1.39 0.95 2.26; H21 -1.04 -0.12 2.16; H22 -2.45 0.98 2.56; C23 -0.58 1.93 2.95; C24 -1.27 3.11 3.57; H25 -2.19 2.81 4.09; H26 -1.56 3.83 2.78; H27 -0.62 3.64 4.28; C28 0.83 1.86 3.00; H29 1.32 2.66 3.57; C30 1.79 0.96 2.36; C31 1.55 -0.38 1.72; H32 0.60 -0.98 1.99; H33 2.41 -1.07 1.99; C34 3.20 1.17 2.88; H35 3.95 0.58 2.30; H36 3.30 0.83 3.93; H37 3.49 2.23 2.84; Ru(s) -1.17 1.06 0.03; Ru(s) 1.62 1.06 0.11; Ru(s) 0.23 -1.33 0.00; Ru(s) 2.97 -1.33 0.01"}, "run_times": ["a search for a fragment's poses with the learned potential PET-MAD (137 atoms): 585 s on 16 vCPUs (AMD EPYC).", "relaxations with a learned potential, and not DFT (137 atoms): 24 s on one shared H100.", "rev-vdW-DF2 relaxation of a slab, 6 runs (100 to 137 atoms): 82 to 1,671 s each on 16 vCPUs (AMD EPYC, Intel Xeon).", "rev-vdW-DF2 single point on a slab, with a search for lower electronic states, 3 runs (100 to 137 atoms): 43 to 4,900 s each on 16 vCPUs (AMD EPYC, Intel Xeon).", "r²SCAN+rVV10 single point on a slab, with a search for lower electronic states, 2 runs (100 to 137 atoms): 330 to 457 s each on 16 vCPUs (AMD EPYC).", "optB88-vdW single point on a slab, with a search for lower electronic states, 2 runs (100 to 137 atoms): 94 to 185 s each on 16 vCPUs (AMD EPYC, Intel Xeon).", "RPBE single point on a slab, with a search for lower electronic states, 2 runs (100 to 137 atoms): 73 to 209 s each on 16 vCPUs (AMD EPYC, Intel Xeon).", "rev-vdW-DF2 force constants of an adsorbate by finite differences in the DFT code, 7 runs (137 atoms): 1,180 to 2,897 s each on 16 vCPUs (AMD EPYC, Intel Xeon)."]}